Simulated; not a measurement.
{"formula": "AcRuPN", "space_group": "P4/nmm", "property": "optical response and colour of a metal", "method": {"name": "r²SCAN", "program": "dft", "known_error": "In our tests on 21 metals, its reflectance near 633 nm missed the measured one by 4 percentage points in the median, but by 19 to 28 in copper, TiN and AuAl₂, and in an earlier test by 38 in VN."}, "notes": ["The spectrum is that of independent particles, without local fields or spin–orbit coupling. The free electrons' damping isn't calculated, but taken as 0.1 eV. The transitions between bands are smeared by 0.1 eV, and their lifetimes, which would smooth peaks and dips, are left out.", "A reflectance is a flat surface's at normal incidence, and the colour is that of its mirror reflection in daylight. They and ε are means over polarisations. The film is free-standing and has that mean ε, and the sunlight is AM1.5G. The sphere is far smaller than the wavelength, and a value for a range is a mean over photon energy.", "The lowest plasmon is taken as the first energy at which ε₁ rises through zero with an ε₂ under 2, or under 5 if that zero is sharp. The strongest peak of energy loss can lie far higher."], "values": {"unscreened_plasma_energy_of_free_electrons_eV": 3.77, "least_unscreened_plasma_energy_over_polarisations_eV": 3.54, "polarisation_of_plasmon_and_onset": "none, as they are those of the mean ε", "lowest_plasmon_eV": 1.02, "interband_onset_eV": 1.03, "width_of_clear_window_above_plasmon_eV": 0.02, "reflectance_percent": {"450 nm": 32, "550 nm": 28, "633 nm": 30, "650 nm": 29}, "permittivity_at_633_nm": {"ε1": 8.0, "ε2": 5.8}, "interband_ε2": {"0.5 eV": 0.55, "0.75 eV": 0.61, "1 eV": 0.81, "1.25 eV": 3.1, "1.5 eV": 3.7, "2 eV": 5.7, "3 eV": 7.3, "5 eV": 7.8}, "colour_CIELAB": {"L*": 61, "a*": 2, "b*": -4, "C*": 5}, "sunlight_absorbed_by_an_opaque_piece_percent": 65, "daylight_through_a_10_nm_film_percent": 52, "width_of_hyperbolic_range_eV": 0.07, "absorption_of_a_small_sphere_in_water_um2_per_um3": {"400 to 700 nm": 8.9, "700 to 1350 nm": 9.3}, "mean_interband_ε2_from_800_to_2500_nm": 1.8}, "structure": {"origin_choice": 2, "cell": {"a": 4.048, "c": 8.212}, "sites": [["Ac", "2c", 0.25, 0.25, 0.3296], ["Ru", "2a", 0.75, 0.25, 0], ["P", "2c", 0.25, 0.25, 0.8576], ["N", "2c", 0.25, 0.25, 0.6483]], "relaxed_in": "r²SCAN", "starting_structure": "a calculated one from the Alexandria database"}, "ground_state": {"method": "r²SCAN", "program": "dft", "energy_above_hull_meV_per_atom": 0, "magnetic_order": "none"}, "notes_on_the_results": {"notes": ["The free electrons' plasma energy is 3.77 eV (3.9 across c and 3.5 along c). With the transitions between bands, the lowest plasmon lies at 1.02 eV, where the mean ε₁ rises through zero and ε₂, with the free electrons' part, is 2.3. With such a loss a zero counts only if its width is under a fifth of its energy, and this one's width is 0.13 eV, which depends on the assumed damping. By axis, the lowest plasmons are: 1.10 eV across c and 0.90 eV along c.", "Up to 8 eV, the mean ε₂ of the transitions between bands has local peaks of 9.0 at 3.6 eV, 9.2 at 4.4 eV and 7.7 at 6.7 eV. It first reaches 1 at 1.03 eV. It stays under 1 from the plasmon up to 1.03 eV, which is a clear window of 0.02 eV, less than the transitions are smeared by.", "Between 0.5 and 5 eV, a small sphere of it in water absorbs with its most prominent peak at 0.99 eV, where its cross-section for each volume is 32 μm² per μm³ and ε is −3.2 + 2.2i for the polarisation that absorbs most. The sphere's plasmon needs ε₁ near −3.5 and a small ε₂.", "From 0.95 eV to 1.02 eV the crystal is hyperbolic: ε₁ is negative for one polarisation and positive for another, and in both larger in size than ε₂. The loss matters least at 0.98 eV, where ε is −3.6 + 2.3i across c and 3.3 + 2.2i along c. Its lower end is set by the positive ε₁, and just beyond it ε is 1.7 + 2.1i along c. Its upper end is set by the negative ε₁, and just beyond it ε is −1.9 + 2.1i across c."]}, "run_times": {"this_property": ["r²SCAN single point with independent-particle optics (8 atoms, 432 k-points, 75 empty bands, k·p interpolation between the k-points): 17 min on 4 vCPUs (Intel Xeon)."]}}